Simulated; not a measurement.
{"formula": "NaBa4Sb3O12", "space_group": "Im-3m", "property": "Bader charges", "method": {"name": "r²SCAN, with Bader's analysis of the density", "program": "our DFT code", "known_error": "In our tests on over 100 crystals, our DFT code's and VASP's mean charges of an element differed by 0.01 e in the median, and by about 0.3 e at most, in perchlorates, where our DFT code's match a calculation with all the electrons."}, "notes": ["Sites are numbered by element in the order of the structure's list, and are given only where an element's atoms differ by 0.05 e or more.", "A Bader charge is not an oxidation state: in a salt it's usually smaller, and in an alloy it also counts how the atoms share the space.", "Our own script averages the atoms' charges, and gives any maximum of the density on a bond between two like atoms of a non-metal or metalloid to those atoms.", "The values leave out spin–orbit coupling.", "The remaining notes are on the crystal's structure and ground state.", "The gap in r²SCAN is typically 20 to 30% too narrow, by our tests."], "values": {"mean_charges_e": {"Na": 0.88, "Ba": 1.6, "Sb": 2.99, "O": -1.35}, "charges_of_unlike_sites_e": {"O1": -1.39, "O2": -1.31}, "mean_basin_volumes_Å3": {"Na": 7.1, "Ba": 22.2, "Sb": 9.0, "O": 13.6}}, "structure": {"cell": {"a": 8.3}, "sites": [["Na", "2a", 0, 0, 0], ["Ba", "8c", 0.25, 0.25, 0.25], ["Sb", "6b", 0, 0.5, 0.5], ["O", "12d", 0.25, 0, 0.5], ["O", "12e", 0.2724, 0, 0]], "relaxed_in": "r²SCAN", "starting_structure": "a measured one from the Crystallography Open Database"}, "ground_state": {"method": "r²SCAN", "program": "our DFT code", "energy_above_hull_meV_per_atom": 0, "magnetic_order": "none"}, "run_times": {"this_property": ["Our DFT code, r²SCAN single point with Bader charges (20 atoms, 6×6×6 k-mesh): 21 s on 4 vCPUs (AMD EPYC)."]}}